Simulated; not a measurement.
{"formula": "Be4Si2O7(OH)2", "space_group": "Cmc2_1", "property": "lattice thermal conductivity", "of": {"temperature_K": 300}, "method": {"name": "the phonons' Boltzmann equation with three-phonon, four-phonon and isotope scattering, and wave-like tunnelling between branches, on forces from r²SCAN", "program": "The DFT code, phono3py 4.13 and FourPhonon 1.3, with our own scripts for the force constants", "known_error": "Our test against measurement left out runs that failed such a check."}, "notes": ["An element's sites are numbered in the order in which the structure lists them.", "Wavevectors q are in the reciprocal axes of the conventional cell. After ≡ comes the shortest equivalent one.", "The remaining notes are on the crystal's structure and ground state.", "The gap in r²SCAN is typically 20 to 30% too narrow, by our tests."], "caution": "Some of these results are doubtful; see the notes after them.", "structure": {"cell": {"a": 8.703, "b": 15.224, "c": 4.564}, "sites": [["Be", "8b", 0.1723, 0.0528, 0], ["Be", "8b", 0.1737, 0.2797, 0.4949], ["H", "4a", 0, 0.1336, 0.7932], ["H", "4a", 0, 0.1997, 0.2804], ["Si", "8b", 0.1749, 0.3859, 0.9966], ["O", "4a", 0, 0.089, 0.9438], ["O", "4a", 0, 0.2439, 0.433], ["O", "4a", 0, 0.4159, 0.9345], ["O", "8b", 0.2065, 0.2905, 0.8448], ["O", "8b", 0.2085, 0.0429, 0.3499], ["O", "8b", 0.2098, 0.3757, 0.345]], "relaxed_in": "r²SCAN", "starting_structure": "a measured one from the Crystallography Open Database"}, "values": {"conductivity_W_per_m_K": null}, "ground_state": {"method": "r²SCAN", "program": "dft", "energy_above_hull_meV_per_atom": 0, "magnetic_order": "none"}, "notes_on_the_results": {"notes": ["The conductivity isn't settled, since the mesh of phonons is too coarse for it.", "The solution itself came to 28.0 W/(m K), as a mean over directions. That and the figures below may be far off, and count as no values. The force constants were fitted to the forces in 70 randomly displaced supercells, with Born charges found by perturbation theory with r²SCAN.", "By direction, the solution came to 24.5 W/(m K) along a, 24.3 along b and 35.3 along c.", "The heat capacity is 2.46 MJ/(m³ K). In displacements as large as classical thermal motion's, the cubic forces are 14% of the harmonic ones. The strongest bonds set that figure, which says little of a loosely held atom. Over all the modes, most of which carry little heat, the phonons' widths are on average 5.2% of their frequencies, and would be 0.6% without four-phonon scattering. Four-phonon collisions make 16% of the scattering of those that carry the heat.", "Half of the heat is carried by phonons below 102 cm⁻¹, and nine tenths below 234, in a spectrum that reaches 3730 and whose widest gap runs from 1219 to 3686. Half is carried by free paths of over 130 nm, in modes that hold 0.90% of the heat capacity. Half is carried by phonons that are faster than 4.8 km/s, and half by those that live longer than 24 ps. These medians follow whichever modes still carry the heat, so more scattering can raise them.", "By frequency, in steps of 50 cm⁻¹ from zero, the shares of the heat are 12, 38, 25, 12, 5 and 4%, with 5% above 300. By branch, counted from the lowest at each wavevector, the first 6 carry 33, 23, 15, 4, 4 and 4%, and the other 96 together 17%.", "These are the 8 modes with the largest shares of the heat on this mesh of 126 wavevectors, each with its number of equivalent wavevectors, its frequency, speed and lifetime, and their joint share: branch 1 at q = (0, 0, 1/7), ×2, 49 cm⁻¹, 4.8 km/s, 130 ps, 4.5%; branch 1 at q = (0, 1/3, 0), ×2, 36 cm⁻¹, 4.9 km/s, 220 ps, 4.5%; branch 1 at q = (0, 1/3, 1/7), ×4, 61 cm⁻¹, 4.8 km/s, 78 ps, 4.4%; branch 2 at q = (1/3, 1/3, 0), ×4, 80 cm⁻¹, 5.7 km/s, 40 ps, 4.0%; branch 1 at q = (1/3, 1/3, 1/7), ×8, 95 cm⁻¹, 5.2 km/s, 25 ps, 3.3%; branch 2 at q = (0, 1/3, 0), ×2, 44 cm⁻¹, 6.0 km/s, 100 ps, 3.3%; branch 2 at q = (0, 0, 1/7), ×2, 62 cm⁻¹, 5.7 km/s, 66 ps, 3.2%; branch 3 at q = (1/3, 0, 0), ×2, 115 cm⁻¹, 8.2 km/s, 23 ps, 3.0%. The modes nearest Γ also stand for the longer waves that the mesh misses, so their shares, and those of the lowest frequencies, depend on the mesh. The four-phonon rates are sampled at random, so the lifetime and share of a mode that is scattered mostly that way can be far off.", "It would be 25% higher without four-phonon scattering, the same with one isotope of each element, and the same by relaxation times, which treat every collision as resisting the flow. Tunnelling between modes gives 3% of it, or 0.91 W/(m K), which is left out of the shares of the heat above. Our own correction for the longest sound waves, which phono3py's mesh samples poorly, gives 19% of the conductivity. In grains of 100 nm, whose walls scatter every phonon, it is 13.1 W/(m K), or 47% as much. That includes 0.91 W/(m K) of tunnelling, which was calculated again with the walls' scattering added to the modes' widths. Of the heat in those grains, tunnelling aside, half is carried below 142 cm⁻¹ and nine tenths below 294, and the lowest three branches carry 49%. With tunnelling, the conductivity within such a grain is 12.9 W/(m K) along a, 10.2 along b and 16.2 along c. Tunnelling isn't calculated again for the mean values without four-phonon scattering and with one isotope of each element, but is held at 0.91 W/(m K).", "By the fitted force constants, the lowest optical mode at Γ is 178 cm⁻¹, with 62% of its kinetic energy on O (26% on O4 and 23% on O6) and 28% on Si; and the lowest mode of the waves that double the cell, at the zone-boundary point q = (1, 0, 0) ≡ (0, 1, 0), is 95 cm⁻¹, with 61% of its kinetic energy on O (22% on O6 and 17% on O5), 28% on Si and 10% on Be. A mode can be low because its atoms are heavy, so these shares needn't show which atom is held most loosely.", "At 300 K its phonons are strongly damped. Heat then also shifts their frequencies, which is left out, and can change the value by a third or more. The crystal is taken as perfectly ordered, and any mixing of its elements on one kind of site, as in a solid solution, would usually lower the conductivity, and greatly if their masses differ widely. The widths and the four-phonon share may be too high, and the conductivity too low, since the crystal has stiff bonds, with phonons up to 3730 cm⁻¹, and where such bonds swing, as in a molecular ion, this method can overstate four-phonon scattering. Hydrogen's zero-point motion is large, and its effect on the force constants is left out. In our test, r²SCAN gave LiH 1.5 times its measured conductivity, and NaH 3 times a pressed pellet's.", "A separate calculation of its harmonic spectrum, by frozen waves, found no imaginary mode at its own wavevectors."]}, "run_times": {"this_property": ["Drawing of randomly displaced supercells: 3 s on 4 vCPUs (AMD EPYC).", "r²SCAN single point, 74 runs: from 5 s (102 atoms, 4 k-points) to 20 s (170 atoms, 6 k-points) on 16 vCPUs (AMD EPYC), summing to 13 min.", "r²SCAN DFPT permittivity and Born charges with their ground state (34 atoms, 32 k-points, further k-points of its own for the field's response): 16 s on 16 vCPUs (AMD EPYC).", "phono3py and FourPhonon, phonon Boltzmann transport with three-phonon scattering and randomly sampled four-phonon processes, after a fit of force constants to given forces (34 atoms, 126 three-phonon q-points): 9.9 min on 16 vCPUs (AMD EPYC).", "Together these used 6.2 vCPU-hours."]}}